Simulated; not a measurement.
{"formula": "La2NF2", "space_group": "P-3m1", "property": "plasma frequency and Fermi velocity", "method": {"name": "r²SCAN+rVV10", "program": "The DFT code and BoltzTraP2 26.3.1", "known_error": "In our tests on 28 metals, its plasma frequencies missed the measured ones by 13% in the median and were mostly too high, most of all in the magnets Fe and FeSn, at 1.7 and 2.6 times the measured."}, "notes": ["BoltzTraP2 interpolated the bands from 776 irreducible k-points. The sums over the Fermi surface are at 300 K, without spin–orbit coupling. The plasma frequency is Drude's, unscreened. All electrons are taken to have one mean free path λ, which isn't calculated. Correlations that make electrons heavier are left out."], "caution": "The crystal's structure or ground state is in some doubt; see the notes after the results.", "structure": {"cell": {"a": 3.797, "c": 6.767}, "sites": [["La", "2d", "1/3", "2/3", 0.2113], ["N", "1a", 0, 0, 0], ["F", "2d", "1/3", "2/3", 0.6079]], "relaxed_in": "r²SCAN+rVV10", "starting_structure": "a calculated one, made by putting other elements into a structure from the Materials Project or the Crystallography Open Database and relaxing it with the learned potential PET-OMat"}, "values": {"plasma_frequency_eV": 3.44, "rms_fermi_velocity_1e5_m_per_s": 4.73, "resistivity_times_mean_free_path_1e-16_ohm_m2": 20.1, "lowest_plasma_frequency_eV": 1.38, "highest_plasma_frequency_eV": 4.09, "resistivity_times_mean_free_path_along_best_axis_1e-16_ohm_m2": 14.2, "resistivity_times_mean_free_path_along_worst_axis_1e-16_ohm_m2": 120}, "ground_state": {"method": "r²SCAN+rVV10", "program": "dft", "energy_above_hull_meV_per_atom": 80, "magnetic_order": "none"}, "notes_on_the_results": {"notes": ["The plasma frequency is 4.09 eV in the ab plane and 1.38 along c, with a root mean square of 3.44. On their own k-mesh, these sums have 0.34 states per eV and atom at the Fermi level.", "The resistivity times λ is 14.2 × 10⁻¹⁶ Ω m² in the ab plane and 120 along c, with a harmonic mean of 20.1.", "The remaining notes are on the crystal's structure and ground state.", "The crystal's relaxation moved far from the starting structure.", "The crystal's strongest bonds, judged by their lengths, formed layers before its relaxation, and now form a three-dimensional network."]}, "run_times": {"this_property": ["r²SCAN+rVV10 single point with band energies (5 atoms, 648 k-points, bands at 107 k-points): 12 s on 4 vCPUs (AMD EPYC).", "r²SCAN+rVV10 single point with band energies, 4 runs (5 atoms, 648 k-points): from 5 s (bands at 294 k-points) to 8 s (bands at 320 k-points) on 16 vCPUs (AMD EPYC), summing to 27 s.", "BoltzTraP2, band interpolation and Boltzmann transport, 3 runs (5 atoms, 2 bands): from 3 s (107 irreducible k-points) to 4 s (776 irreducible k-points) on 4 vCPUs (AMD EPYC), summing to 10 s.", "Together these used 8.7 vCPU-minutes."]}}